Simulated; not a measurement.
{"step": "AlH(CH3)2Cl* + Cu* → AlH(CH3)Cl* + Cu(CH3)*", "face": "θ-CuAl₂(001)", "about": "Part of a network of reactions for the thermal atomic layer deposition of CuAl2 on itself. The slab was cut from the crystal at rev-vdW-DF2's lattice (a = 6.044, c = 4.870 Å), and is 7.1 Å thick, with its lowest 55% of atoms held and Al outermost. In rev-vdW-DF2 it had the lowest surface energy of 29 endings of 9 low-index faces that aren't polar, each in its smallest cell, at chemical potentials midway between those of the film's equilibria with its two neighbouring solids. In rev-vdW-DF2's tests of this slab with Cl, CO and an adatom, a finer k-mesh than the energies' moved an energy of adsorption by up to 0.07 eV (5.8%), a wider cell (where the site was the same) by 0.02 eV (1.8%), and more held layers by 0.10 eV (8.0%), where the percentages are of those energies' mean size. The film is taken to be this form of the crystal, though it may grow in another, or be amorphous.", "method": "Plane-wave PAW DFT in our DFT code. rev-vdW-DF2 made the structures and vibrations, from starts that learned potentials proposed, and r²SCAN+rVV10, optB88-vdW and RPBE are single points on those structures. optB88-vdW is close kin to rev-vdW-DF2, so their agreement shows little, and RPBE has no dispersion, so it binds large fragments too weakly. A star marks what is adsorbed. Each fragment is alone in its cell on a clean face, where a film that grows is crowded and rough. Energies are electronic, with no zero-point energy unless they say so. The slab is Al64Cu24, with its lowest 48 atoms held, in a cell of 1.46 nm² by 25 Å, with a dipole correction. Its k-mesh is 3×3 for structures and 3×3 for energies, which are extrapolated from a Gaussian smearing of 0.2 eV. Each energy had a search for lower electronic states. rev-vdW-DF2's also tested for a magnet, and the other methods have spin only where it found one. Wavenumbers are with the slab held still, so by the reduced mass the stretch of a bond to one of its atoms is too low, by up to about half where that atom is much the lighter. Reactants and products are each at their lowest found, and apart, from runs that aren't among those timed here. Atoms count as bonded within 1.22 times the sum of their covalent radii plus 0.1 Å, and hollows of different stacking aren't told apart.", "search": "The learned potential PET-MAD began 18 scans and 40 guesses with the bonds half made, and refined the lowest, which it also tried at 24 other places. Another learned potential climbed from 32 copies of the lowest tops. DFT tried 1 of the lowest paths, and a lower one may exist. Moves between sites and conformers are taken to be faster than the step. One calculator jumped between all these structures, which is the likely cause of any warning on its trajectory's energy.", "known_errors": ["Against 15 barriers of small molecules on Ru, Rh, Ir and NiAl, derived from measurements (three are those of functionals that match molecular beams, one of them RPBE), the mean absolute error was 0.41 eV (46% of the mean size) in rev-vdW-DF2, 0.50 (55%) in r²SCAN+rVV10, 0.35 (39%) in optB88-vdW and 0.16 (18%) in RPBE. On average rev-vdW-DF2 put the 7 from the gas 0.56 eV (77%) too low, the 5 splittings on the surface 0.29 eV (31%) too low and the 3 recombinations 0.28 eV (22%) too high. In rev-vdW-DF2, 29 differences between them of over 0.2 eV (0.87 on average) were 58% off, and 86% had the right sign. So rev-vdW-DF2 missed our pass mark (0.2 eV and 25%, with differences under 50% off and 85% right in sign). RPBE met it. Trends between faces are barely tested. No measured case had a halogen, a precursor or a large ligand, or was on Mo or a silicide.", "In all 26 whole reactions that were checked against tabulated enthalpies (of metal halides, carbonyls and RuO₄), all four methods put the way from the gaseous precursor to the film too far uphill, by a mean 1.6 to 1.9 eV a molecule (47% to 57% of the mean size). Their spread doesn't show this error, and how it's shared among the steps is unknown.", "A random 162 steps were searched again on PET-MAD alone, about three times as hard and from another seed. In rev-vdW-DF2 its top was over 0.1 eV lower (about 14% of a typical barrier) in 24, and that much higher in 11. Only 10 of the lower ones were converged saddles that lead to the products, and those were at most 0.5 eV lower.", "As a test of the program alone, VASP made r²SCAN+rVV10 single points on the same structures for 1099 steps of smaller fragments without spin. Its barriers differed from our DFT code's by a mean 0.004 eV (0.6% of their mean size), and by at most 0.03."], "outcome": "The top is a saddle that was converged on DFT's forces, with a negative curvature along its mode. DFT relaxations from its two sides gave the structures before and after it. Those could stop at 0.05 eV/Å, so either may be a shelf and no true minimum.", "top_above_the_reactants_eV": {"rev-vdW-DF2": 0.82, "r²SCAN+rVV10": 0.86, "optB88-vdW": 0.94, "RPBE": 0.91, "range": "0.12 eV, 14% of their mean size (0.12 eV without RPBE)"}, "reaction_energy_eV": {"rev-vdW-DF2": 0.02, "r²SCAN+rVV10": 0.07, "optB88-vdW": 0.11, "RPBE": -0.21, "range": "0.32 eV, 312% of their mean size (0.09 eV without RPBE)", "signs": "differ, but only by RPBE's"}, "rates": {"about": "By transition-state theory, at kT/h over the highest in free energy of the top and the two sides, with no tunnelling, diffusion or count of equivalent paths. Where two fragments meet, a constant is per site, and is to be multiplied by both coverages. The adsorbate's atoms vibrate harmonically on a rigid slab, with imaginary modes and those under 50 cm⁻¹ raised to that, which understates the entropy of what is loosely bound.", "°C": [200, 300, 400], "forward": {"rev-vdW-DF2_zero_point_change_to_the_top_eV": -0.02, "rev-vdW-DF2_prefactor_over_the_top_at_300_°C_per_s": "4.1e+11", "log10_rate_constant_per_s": {"rev-vdW-DF2": [3.1, 4.6, 5.6], "r²SCAN+rVV10": [2.6, 4.2, 5.3], "optB88-vdW": [1.8, 3.5, 4.7], "RPBE": [2.2, 3.8, 5.0], "range": [1.3, 1.1, 0.9], "range_without_RPBE": [1.3, 1.1, 0.9]}}, "backward": {"rev-vdW-DF2_zero_point_change_to_the_top_eV": -0.02, "rev-vdW-DF2_prefactor_over_the_top_at_300_°C_per_s": "1.2e+11", "log10_rate_constant_per_s": {"rev-vdW-DF2": [2.7, 4.1, 5.2], "r²SCAN+rVV10": [2.8, 4.2, 5.2], "optB88-vdW": [2.4, 3.9, 5.0], "RPBE": [-0.7, 1.4, 2.8], "range": [3.5, 2.8, 2.4], "range_without_RPBE": [0.4, 0.3, 0.2]}}}, "in_rev-vdW-DF2": {"apart": {"AlH(CH3)2Cl*": "Al to 3 Al; Cl to 1 Al; H to 1 Al", "Cu*": "Cu to 4 Al and 2 Cu", "AlH(CH3)Cl*": "Al to 2 Al; Cl to 1 Al; H to 1 Al", "Cu(CH3)*": "Cu to 4 Al and 1 Cu"}, "along_the_path": {"before": {"eV_against_the_top_on_the_structures_mesh": -0.36, "parting_Al1–C2_Å": 1.98, "forming_C2–Cu12_Å": 3.84, "bonded": "Al to 4 Al and 1 Cu; C to 1 Al; Cl to 1 Al; H to 1 Al; Cu to 4 Al and 1 Cu"}, "top": {"eV_against_the_top_on_the_structures_mesh": 0.0, "parting_Al1–C2_Å": 2.51, "forming_C2–Cu12_Å": 2.57, "bonded": "Al to 4 Al and 1 Cu; C to 1 Al; Cl to 1 Al; H to 1 Al; Cu to 4 Al and 1 Cu"}, "after": {"eV_against_the_top_on_the_structures_mesh": -0.26, "parting_Al1–C2_Å": 3.42, "forming_C2–Cu12_Å": 2.16, "bonded": "Al to 2 Al and 1 Cu; C to 1 Al; Cl to 1 Al; H to 1 Al; Cu to 4 Al and 1 Cu"}}, "at_the_top": {"bonds_to_the_slab_Å": {"Al1–Cu(s)": [2.54], "Al1–Al(s)": [2.8, 2.84, 2.88, 3.08], "C2–Al(s)": [2.14], "Cl10–Al(s)": [2.27], "H11–Al(s)": [1.7], "Cu12–Cu(s)": [2.37], "Cu12–Al(s)": [2.42, 2.56, 2.57, 2.57]}, "own_bonds_Å": {"Al1–C2": 2.51, "Al1–C6": 1.98, "Al1–Cl10": 2.73, "Al1–H11": 1.78}, "bader_charge_e": -2.01, "bader_charges_e": {"Al1": 1.88, "C2": -0.75, "C6": -0.68, "Cl10": -0.85, "Cu12": -0.77}, "work_function_eV": {"clean": 4.06, "with_it": 4.2}, "d_band_centre_of_the_bonded_atoms_when_clean_eV": -3.8, "largest_move_of_a_slab_atom_Å": 0.44, "wavenumbers_cm-1": "175i 44 80 89 97 121 142 146 156 169 172 183 204 225 256 360 569 602 614 624 646 692 1098 1166 1221 1337 1387 1393 1403 1496 2615 2848 2925 3003 3021 3025", "structure_Å": "Al1 0.00 0.00 1.76; C2 -2.04 -1.27 2.50; H3 -2.75 -0.58 2.98; H4 -2.37 -2.32 2.76; H5 -1.12 -1.26 3.14; C6 0.98 0.58 3.37; H7 0.37 0.41 4.28; H8 1.93 0.03 3.47; H9 1.20 1.66 3.33; Cl10 -1.75 1.97 2.45; H11 0.79 -1.59 1.69; Cu12 -3.34 -3.11 1.29; Cu(s) -0.31 0.15 -0.76; Al(s) -2.32 -0.93 0.41; Al(s) -1.40 2.28 0.23; Al(s) 0.69 -2.13 0.08; Al(s) 1.95 1.11 -0.04; Cu(s) -3.27 -2.85 -1.07; Al(s) -1.24 -3.96 0.08; Al(s) -5.28 -1.86 0.16; Al(s) -4.30 -5.04 0.19"}}, "notes": ["Past the top further bonds part, to give AlH(CH3)* + Cu(CH3)* + Cl*, so the path doesn't end at the equation's products, and any backward rate follows only from detailed balance."], "doubts": ["Some of these results are doubtful; see the notes after them."], "notes_on_the_results": {"doubts": ["Cu* moves distant atoms of the slab by up to 0.63 Å, so its energy may include a change of the face itself."]}, "run_times": ["a search for a fragment's poses with the learned potential PET-MAD (99 atoms): 627 s on 16 vCPUs (AMD EPYC).", "a search for a step's saddles with the learned potential PET-MAD (100 atoms): 3,339 s on 16 vCPUs (AMD EPYC).", "rev-vdW-DF2 search for a saddle and its ends in our DFT code, with the learned potential PET-MAD choosing the steps (100 atoms): 2,594 s on 16 vCPUs (AMD EPYC).", "rev-vdW-DF2 relaxation of a slab in our DFT code (88 atoms): 45 s on 16 vCPUs (AMD EPYC).", "rev-vdW-DF2 single point on a slab in our DFT code, with a search for lower electronic states, 3 runs (88 to 100 atoms): 29 to 430 s each on 16 vCPUs (AMD EPYC).", "r²SCAN+rVV10 single point on a slab in our DFT code, with a search for lower electronic states, 2 runs (88 to 100 atoms): 112 to 267 s each on 16 vCPUs (AMD EPYC).", "optB88-vdW single point on a slab in our DFT code, with a search for lower electronic states, 2 runs (88 to 100 atoms): 32 to 60 s each on 16 vCPUs (AMD EPYC).", "RPBE single point on a slab in our DFT code, with a search for lower electronic states, 2 runs (88 to 100 atoms): 34 to 56 s each on 16 vCPUs (AMD EPYC).", "searches for saddles and their ends with a learned potential, and not DFT (100 atoms): 35 s on one shared H100.", "rev-vdW-DF2 force constants of an adsorbate by finite differences in our DFT code, 2 runs (100 atoms): 942 to 1,281 s each on 16 vCPUs (AMD EPYC)."]}